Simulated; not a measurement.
{"formula": "HfZr3C4", "space_group": "Pm-3m", "property": "electron–phonon coupling and superconductivity", "method": {"name": "Harmonic phonons and their coupling to the electrons by linear response in PBEsol, with spin–orbit coupling, and then the isotropic Eliashberg equations, with an assumed μ* of 0.13, the conventional value (arXiv:cond-mat/9604124), which we take at the phonons' root mean square energy", "program": "dft", "known_error": "In our tests on 11 heavy superconductors it gave 0.4 to 3.4 times the measured transition temperatures, and typically 0.8 times."}, "notes": ["The mesh of phonons stands for a supercell 14 Å wide. The electrons' smearing of 0.4 eV, with which the phonons were calculated, can hide a weak charge-density wave. For the sums over the Fermi surface, the phonons and their coupling were interpolated onto a much denser mesh.", "A transition temperature of zero means that none was found down to 0.1 K.", "It's in PBEsol since we don't run r²SCAN's linear response with spin–orbit coupling."], "caution": "Some of these results are doubtful; see the notes after them.", "values": {"electron_phonon_coupling_lambda": 0.16, "lambda_by_the_element_that_moves": {"Hf": 0.02, "Zr": 0.04, "C": 0.1}, "three_lowest_branches_share_of_lambda_percent": 10, "most_strongly_coupled_share_of_the_zone_that_gives_half_of_lambda_percent": 14, "superconducting_temperature_K": 0.0, "superconducting_temperature_at_other_mu_star_K": {"0.10": 0, "0.16": 0}, "superconducting_temperature_anisotropic_K": 0.0, "sommerfeld_coefficient_with_phonon_enhancement_mJ_per_K2_per_mol_of_formula_units": 2.8, "states_of_both_spins_at_fermi_level_per_eV_per_atom": 0.13, "plasma_energy_eV": 3.1, "root_mean_square_fermi_speed_1e6_m_per_s": 0.6, "coupling_weighted_logarithmic_mean_phonon_energy_meV": 42, "coupling_weighted_root_mean_square_phonon_energy_meV": 52, "lambda_times_mean_square_phonon_energy_meV2": 440, "phonon_energy_below_which_half_of_lambda_lies_meV": 57, "highest_phonon_energy_meV": 84}, "structure": {"cell": {"a": 4.694}, "sites": [["Hf", "1a", 0, 0, 0], ["Zr", "3c", 0, 0.5, 0.5], ["C", "1b", 0.5, 0.5, 0.5], ["C", "3d", 0.5, 0, 0]], "relaxed_in": "r²SCAN", "starting_structure": "a calculated one from the Alexandria database"}, "ground_state": {"method": "r²SCAN", "program": "dft", "energy_above_hull_meV_per_atom": 4, "magnetic_order": "none"}, "notes_on_the_results": {"notes": ["The values aren't for the structure given, but for the one to which it relaxes again in PBEsol without spin–orbit coupling, where its volume is 2.5% smaller.", "With an eighth of the points on the mesh for the Fermi surface, λ comes out 5% higher. That is usually mostly the coarser mesh's own error, and no error bar. The full mesh's density of states is within 3% of the converged one. The phonons' own mesh wasn't refined. The phonons were calculated directly at none of the wavevectors that would double the primitive cell, so an instability there could be missed."]}, "run_times": {"this_property": ["PBEsol single point, 2 runs (8 atoms): 3 s (5×5×5 k-mesh) and 7 s (864 k-points) on 4 vCPUs (Intel Xeon).", "PBEsol relaxation (8 atoms, 500 k-points, 4 steps): 7 s on 4 vCPUs (Intel Xeon 6975P-C).", "PBEsol+SOC DFPT electron–phonon coupling with its ground state, Boltzmann resistivity and Eliashberg equations (8 atoms, 6×6×6 k-mesh, 3×3×3 q-mesh, 18×18×18 fine k- and q-mesh): 10 min on 60 vCPUs (Intel Xeon).", "Together these used 10 vCPU-hours."]}}